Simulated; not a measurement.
{"formula": "KPd2Bi2", "space_group": "C2/m", "property": "relaxed structure and formation energy", "method": {"name": "r²SCAN+rVV10", "program": "dft"}, "notes": ["A learned potential took the relaxation's first steps, and DFT finished it. No distortion of lower symmetry was looked for, except any that an order of spins or orbitals brings, so the crystal may be unstable against one.", "The values with spin–orbit coupling rest on a further run, with no atom moved. All the others leave it out. In our tests on four compounds of Pb, formation energies lay 0.12 eV per atom below measured enthalpies on average without the coupling, and 0.03 below with it.", "The hull is built from a list of measured and predicted phases of these elements, in the same method. Most of those were relaxed by a learned potential and then loosely by DFT, which in a few left the potential's cell as it was.", "In our tests the cohesive energies of 22 transition metals missed by 0.4 eV per atom on average, and a compound carries its elements' errors in proportion.", "Without spin–orbit coupling, which lowers free atoms of Tl, Pb, Bi and Po, the cohesive energy is too high.", "The states at the Fermi level are averaged over about 0.1 eV.", "The formation energy is relative to bcc K, fcc Pd (ferromagnetic in r²SCAN+rVV10, unlike the real metal; the moments lower that metal by about 10 meV per Pd atom) and rhombohedral Bi."], "values": {"formation_energy_eV_per_atom": -0.358, "energy_above_hull_meV_per_atom": 19, "cohesive_energy_eV_per_atom": 3.34, "band_gap_eV": 0.0, "states_at_fermi_level_per_eV_per_atom": 0.49, "unenhanced_sommerfeld_coefficient_mJ_per_K2_per_mol_of_atoms": 1.14, "density_g_per_cm3": 8.41, "volume_Å3_per_atom": 26.46, "magnetic_order": "none", "formation_energy_with_spin_orbit_eV_per_atom": -0.325, "band_gap_with_spin_orbit_eV": 0.0, "states_at_fermi_level_with_spin_orbit_per_eV_per_atom": 0.47, "dimensions_of_bonding": 3, "is_polar": false, "nearest_neighbours_Å": {"Pd–Bi": 2.72, "K–Pd": 3.34}, "neighbours": {"K": "6 Pd (2 at 3.34 and 4 at 3.70 Å) and 10 Bi (4 at 3.70 and 6 at 3.95 Å)", "Pd": "4 Bi (2 at 2.72, 1 at 2.73 and 1 at 2.81 Å), 2 Pd at 2.92 Å and 3 K (1 at 3.34 and 2 at 3.70 Å)", "Bi": "4 Pd (2 at 2.72, 1 at 2.73 and 1 at 2.81 Å), 1 Bi at 3.32 Å and 5 K (2 at 3.70 and 3 at 3.95 Å) [2 more Bi at 3.73 Å]"}, "lowest_mixture_of_other_formulas": [{"formula": "KPdBi", "space_group": "Cmcm", "share_of_atoms": 0.6, "formation_energy_eV_per_atom": -0.424, "structure_is_by_analogy": true}, {"formula": "PdBi", "space_group": "P6_3/mmc", "share_of_atoms": 0.4, "formation_energy_eV_per_atom": -0.306, "structure_is_from": "the Materials Project"}], "energy_above_that_mixture_meV_per_atom": 19}, "structure": {"cell": {"a": 11.919, "b": 4.756, "c": 5.005, "beta": 111.17}, "sites": [["K", "2a", 0, 0, 0], ["Pd", "4i", 0.2454, 0, 0.8274], ["Bi", "4i", 0.3517, 0, 0.4104]], "relaxed_in": "r²SCAN+rVV10", "before_relaxation": {"source": "a guess, made by putting other elements into another crystal's structure, and relaxing or resizing it with learned potentials", "space_group": "C2/m", "cell": {"a": 12.119, "b": 4.704, "c": 5.145, "beta": 108.73}, "sites": [["K", "2a", 0, 0, 0], ["Pd", "4i", 0.2512, 0, 0.8451], ["Bi", "4i", 0.3389, 0, 0.4094]]}}, "notes_on_the_results": {"notes": ["Another structure of this formula, one built by analogy with a form of KPt₂Bi₂, in space group C2/m too, with much the same sites, lies 7 meV per atom above the crystal.", "No lower state came from starting with parallel spins."], "on_the_method": {"known_error": "On compounds with a large volume per atom in our tests, it missed measured formation enthalpies by 0.06 eV per atom and volumes by 1.7% on average. Its competing phases and elements may have used any of our builds. Put on one zero, their energies agreed within 0.13 meV per atom in nine of ten, but about one magnetic run in fifty ended in another state."}}, "run_times": {"relaxation_and_ground_state": ["The learned potential PET-MAD, first guess at the structure, which DFT may not use (5 atoms): 14 s on 4 vCPUs (AMD EPYC).", "r²SCAN+rVV10 single point, 4 runs (5 atoms): from 4 s (240 k-points, light settings) to 10 s (240 k-points, spin-polarised, light settings) on 4 vCPUs (AMD EPYC), summing to 28 s.", "r²SCAN+rVV10 single point (5 atoms, 768 k-points): 6 s on 16 vCPUs (AMD EPYC).", "r²SCAN+rVV10 relaxation (5 atoms, 288 k-points, 8 steps): 7 s on 16 vCPUs (AMD EPYC).", "r²SCAN+rVV10 single point with band energies (5 atoms, 360 k-points, bands at 468 k-points): 9 s on 16 vCPUs (Intel Xeon).", "r²SCAN+rVV10 single point with density of states (5 atoms, 147 k-points, 1,176-point k-mesh for the density of states): 4 s on 16 vCPUs (AMD EPYC).", "r²SCAN+rVV10+SOC single point with density of states (5 atoms, 147 k-points, 1,176-point k-mesh for the density of states): 42 s on 16 vCPUs (Intel Xeon).", "Together these used 21 vCPU-minutes."]}}